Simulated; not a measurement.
{"formula": "EuPdTl2", "space_group": "Cmcm", "property": "Bader charges", "method": {"name": "r²SCAN, with Bader's analysis of the density", "program": "our DFT code", "known_error": "In our tests on over 100 crystals, our DFT code's and VASP's mean charges of an element differed by 0.01 e in the median, and by about 0.3 e at most, in perchlorates, where our DFT code's match a calculation with all the electrons."}, "notes": ["A Bader charge is not an oxidation state: in a salt it's usually smaller, and in an alloy it also counts how the atoms share the space.", "Our own script averages the atoms' charges, and gives any maximum of the density on a bond between two like atoms of a non-metal or metalloid to those atoms.", "Electrons between the atoms, as in an electride, count as an atom's unless the density has a maximum there.", "The values leave out spin–orbit coupling.", "The remaining notes are on the crystal's structure and ground state.", "r²SCAN puts Eu's filled 4f levels too high, which narrows the gap of a compound of divalent Eu or closes it, and its volume can be 5% too small.", "r²SCAN can choose the wrong magnetic order in a metal."], "caution": "The crystal's structure or ground state is in some doubt; see the notes after the results.", "values": {"mean_charges_e": {"Eu": 1.31, "Pd": -0.74, "Tl": -0.28}, "mean_basin_volumes_Å3": {"Eu": 21.7, "Pd": 22.4, "Tl": 27.8}}, "structure": {"cell": {"a": 4.473, "b": 10.915, "c": 8.168}, "sites": [["Eu", "4c", 0, 0.0676, 0.25], ["Pd", "4c", 0, 0.7834, 0.25], ["Tl", "8f", 0, 0.3562, 0.0497]], "relaxed_in": "r²SCAN", "starting_structure": "a measured one from the Crystallography Open Database"}, "ground_state": {"method": "r²SCAN", "program": "our DFT code", "energy_above_hull_meV_per_atom": 0, "magnetic_order": "ferromagnetic", "kind_of_order_is_decided_in_this_method": false}, "notes_on_the_results": {"notes": ["The remaining notes are on the crystal's structure and ground state.", "The magnetic order is undecided, since the lowest states are too close to rank with confidence."]}, "run_times": {"this_property": ["Our DFT code, r²SCAN single point with Bader charges (8 atoms, 576 k-points, spin-polarised): 49 s on 16 vCPUs (AMD EPYC)."]}}